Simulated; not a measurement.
{"formula": "ThP2S6", "space_group": "P4_2/m", "property": "band gap under pressure", "method": {"name": "r²SCAN+rVV10, from cells of slightly less and more volume with the shape and atoms relaxed, at 0 K", "program": "dft", "known_error": "In our tests of r²SCAN on nine mostly stiff crystals without moments, the gap's dE/d ln V was on average 1.0 eV from the measured one and its dE/dP 7 meV per GPa, though a soft crystal's error per GPa can be many times that."}, "notes": ["The slopes leave out spin–orbit coupling, which can change them.", "The remaining notes are on the crystal's structure and ground state.", "The gap in r²SCAN+rVV10 is typically 20 to 30% too narrow, by our tests."], "caution": "Some of these results are doubtful; see the notes after them.", "structure": {"cell": {"a": 6.887, "c": 9.926}, "sites": [["Th", "2e", 0, 0, 0.25], ["P", "4j", 0.0631, 0.3501, 0], ["S", "4j", 0.1787, 0.8237, 0], ["S", "8k", 0.2205, 0.3251, 0.1697]], "relaxed_in": "r²SCAN+rVV10", "starting_structure": "a calculated one from the Materials Project"}, "values": {"gap_slope_with_pressure_meV_per_GPa": 36.1, "gap_slope_with_log_volume_eV": -0.75, "least_direct_gap_slope_with_log_volume_eV": -1.45, "hydrostatic_bulk_modulus_GPa": 20.9}, "ground_state": {"method": "r²SCAN+rVV10", "program": "dft", "energy_above_hull_meV_per_atom": 0, "band_gap_eV": 2.94, "band_gap_with_spin_orbit_eV": 2.95, "magnetic_order": "none"}, "notes_on_the_results": {"notes": ["With 2% less and more volume (steps of 0.02 in ln V), and the shape and atoms relaxed, the pressure changes by +0.44 and −0.40 GPa, which is a bulk modulus of 20.9 GPa. Each 1% of volume changes a by 0.48% and c by 0.04%.", "The r²SCAN+rVV10 gap changes by +14 meV when squeezed and by −16 meV when stretched, so dE/d ln V is −0.75 eV and dE/dP is 36.1 meV per GPa.", "The least direct gap changes by +29 meV when squeezed and by −30 meV when stretched, so its dE/d ln V is −1.45 eV and its dE/dP is 69.5 meV per GPa.", "A slope of under 1 eV in the volume is within the method's error, so even its sign is unsure."]}, "run_times": {"this_property": ["r²SCAN+rVV10 relaxation in a fixed cell, 5 runs (18 atoms, 96 k-points): from 7 s (1 step) to 28 s (7 steps) on 16 vCPUs (AMD EPYC), summing to 83 s.", "r²SCAN+rVV10 single point with band energies, 3 runs (18 atoms, 36 k-points, bands at 26 k-points): 7 to 11 s each on 16 vCPUs (AMD EPYC), summing to 25 s.", "Together these used 29 vCPU-minutes."]}}